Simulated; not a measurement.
{"film": "RhAl", "face": "RhAl(110)", "precursor": "RhF6", "co_reactants": ["AlH3(N(CH3)3)"], "about": "A calculated cycle of thermal atomic layer deposition (ALD), in growth on one face of the film itself, so it says nothing of nucleation on another material. Its values are calculated, and use a measurement only where they say so. The precursor and the process may never have been tried, and volatility wasn't calculated. * marks an adsorbed species, (g) a gas and (s) a solid. Formulas show which atoms are joined, and no multiple bonds.", "caveat": "In rev-vdW-DF2's tests of this slab with Cl, CO and an adatom, a finer k-mesh than the energies' moved an energy of adsorption by up to 0.04 eV (2.3%), a wider cell (where the site was the same) by 0.009 eV (0.5%), and more held layers by 0.06 eV (3.7%), where the percentages are of those energies' mean size.", "series": ["Thermal ALD on RhAl(110) with AlH3(N(CH3)3), in which the metal's precursor changes", "Thermal ALD on RhAl(110) from RhF6, in which the co-reactant changes", "Thermal ALD from RhF6 and AlH3(N(CH3)3), in which the film or its face changes"], "conditions": "RhF6 at 10 Pa for 2 s, then AlH3(N(CH3)3) at 100 Pa for 10 s, each followed by 5 s in vacuum.", "method": {"slab": "The slab was cut from the crystal at rev-vdW-DF2's lattice (a = 2.990 Å), and is 6.4 Å thick, with its lowest 50% of atoms held and Al and Rh outermost. In rev-vdW-DF2 it had the lowest surface energy of 8 endings of 5 low-index faces that aren't polar, each in its smallest cell, at chemical potentials midway between those of the film's equilibria with its two neighbouring solids.", "dft": "Plane-wave PAW DFT in our DFT code. Each adsorbed fragment and each step was calculated alone on a slab about 11 to 14 Å wide. Learned potentials proposed poses and paths, and rev-vdW-DF2 gave the structures and the adsorbates' harmonic vibrations. r²SCAN+rVV10, optB88-vdW and RPBE are single points on those. optB88-vdW is close kin to rev-vdW-DF2, so their agreement shows little. RPBE has no dispersion, and can leave a molecule unbound on those structures, which acts as a false barrier to its landing, so its kinetics means little for bulky precursors.", "network": "The steps were listed by rule: the loss of each ligand, the scissions of small fragments, chosen transfers of H and of ligands, and the ways to volatile products. A step outside that list may be faster. A metal complex or silane that any of our cycles doses is taken only in the pose in which it lands, even where a step makes it on the face. Some have a form that is lower by 0.2 to about 2 eV, so such a step can be far too slow. A larger ligand breaks down only by the one or two routes that a rough search with the learned potential PET-MAD found easiest, and takes H in one order. That choice matters: for one Ru precursor, adding other cycles' carbon fragments cut the growth 7 to 600 times, and the precursor's own deposition thousands of times. The co-reactant by itself runs on all this cycle's steps, which depend on the precursor's ligands, so its own deposit, and whether growth counts as self-limited, can differ greatly between cycles on one face.", "rates": "Harmonic transition-state theory, on the adsorbates' own modes less a saddle's lowest, with those under 50 cm⁻¹ raised to that, and ideal gases with their full entropy. There's no tunnelling, and equivalent paths count once. Diffusion and a molecule's landing in its adsorbed state are assumed to have no barrier. An atom joins or leaves a solid, with no barrier, as a bare adatom. On a flat face a lone one usually lies well above the solid, so the last ligand may leave more easily at a real step or island. A metal atom can also do so with one of the face's O, as at a kink, and in a further run with one halogen. Either can give etching, which may or may not be real. Where DFT's layers of a compound film's own elements, or of Al or Zn, gather into islands, atoms also pass straight between those and the solids, which can speed etching as well as growth, though a step's values are a lone adatom's. Other atoms first have to leave theirs.", "simulation": "Our own mean-field rate equations, with 15 sites a nm² and nothing fitted to measurements, ran from the clean face for up to 100 cycles. Residues can go on building up for thousands, so even a growth that isn't marked as still changing may later fall, or stop. By-products never return, one with a metal, Si or B but no C or H leaves no faster than its vapour pressure in that functional allows (where it isn't also a reactant, and the calculated solids and 100 Pa of O2 can make it up; RPBE's is often many powers of ten above the others', and can give false etching), and the face keeps its structure. In a cycle, residues stay on top and block the face, and a solid that their chemical potentials favour is only noted. The precursor was also run by itself, on the steps that all its cycles on this face share, and once more with its metal's carbides, nitrides, oxides and phosphides free to grow and one atomic layer of the film within reach. Any carbon of its own can also become graphite, with no barrier, in a third such run, and in no other. In those three its own O, and its N except on a nitride, are crowded as its other fragments are. No other solid has a surface of its own, so the model can miss the growth of an oxide that ends a real window. The cycles ended sooner only where they repeated exactly, or were very slow to integrate. Any others are marked as still changing if their deposit varied by over 5% plus 0.005 atoms a nm² in the last 30, unless they swing. A swing's mean can depend on the time steps. The metal and each calculated compound of the film's two elements can grow, with no barrier to nucleation or to mixing, though a bare metal atom reaches a compound only through its pure solid, and one atomic layer of the earlier film can react in each cycle, or in the whole of a reactant's run by itself. Many windows rest on that depth. Bare foreign adatoms that are under 1e-20 a site name no solid, unless the face also holds islands of them, or bare carbon chains.", "crowding": "A fragment's binding weakens as in DFT's layers of it, or of one with the same two or more atoms other than H, and steeply beyond the densest, which a small cell can make too sharp for a large ligand. Any other, and NH3, is raised by the layer's spreading pressure times its van der Waals footprint, and if it's volatile by at most its binding. Any attraction in DFT's layers is left out, unless single atoms gather into islands. A gas with a calculated vapour pressure counts as volatile above 1e-4 Pa, a sharp switch that can itself start or stop the growth. Only this cycle's own layers lend their curves, so another cycle on this face may crowd the same fragment differently. A molecule that may lie on top of the layer takes almost no room, so one that evaporates slowly can pile up past a layer. A metal complex's saddle is raised as its reactants are, and any other by the mean of its two sides. There are no hydrogen bonds between unlike species, so NH3 and H2O are hindered too much. In 5678 of our rev-vdW-DF2 calculations of a fragment or a saddle in a layer of another, made after this rule was chosen, the mean rise was 0.52 eV, and 0.80 eV by this rule, whose mean error was 0.50 eV (77% of the rises' mean size). 40% of those layers were of O, CO, Cl or F, and 75% on pure metals. A full layer can jam, since a step's products need their whole size in it, which can give a false lack of growth. Growth can be very sensitive to those sizes: making one residue 7% smaller cut one cycle's a hundredfold, and giving fragments that differ only in H their own sizes, in place of one, moved some onsets by over 200 K, in several functionals alike. The model also assumes that H crowds only H, that bare metal atoms crowd only each other, that a co-reactant's own O, N, halogen, Si, B, Al or Zn species crowd only each other (but for O beside a halide or oxide precursor), and that all the rest crowd each other. In DFT's layers those groups do crowd each other. The assumption stands in for a real layer's defects and for reactions on top of it, so the groups' amounts can add up to more than a real face holds. One further run has a single group. Where a layer was calculated in two cells, and its lone fragment binds more strongly in the wider one than in the narrower, that gain is left out, as is any smaller repulsion. Once off its Al, the alane's amine is crowded with the precursor's residues, on its own layer's curve, but is raised by at most its binding."}, "checks_against_measurements": ["This model missed our pass mark against published processes (70% of each outcome right, and temperatures within 50 K, better than guessing their median and 75% in order). So did an earlier version, whose cases guided its changes. It ran at its own doses, on flat faces, and is fitted to no case, but wasn't built blind to any. Growth counted, self-limited or not, at any temperature that the paper tried, unless one foreign solid stayed favoured. The figures are rev-vdW-DF2's. Its new cases are too few for a pass. Of 6 processes that grew the metal, it grew it in 3, but all of those are just old cases with one more dose. In 6 that grew an oxide or a nitride, it grew no metal, but nothing else either. For 7 precursors, its temperatures of decomposition were a mean 219 K from the published ones (42% of the absolute temperature; +162 K with its sign), or 120 K (23%; +40 K) if their carbon can become graphite, against 85 K for guessing their median. Many of the published ones are only upper bounds, and one is disputed. On the old cases, which are no test of the changes, it grew the metal in 19 of the 24 that did (RPBE in 4, and rev-vdW-DF2 in 2 if every adsorbate crowds every other), and wrongly in 3 of the 11 that didn't. It was off by 78 K (16%; +58 K) in 18 lowest reported temperatures of growth, against 47 K for guessing, and by 267 K (50%; +255 K) in 8 of decomposition, or 126 K (24%; +37 K) with graphite, against 86 K. Temperatures outside 50 to 650 °C count as those ends, and without graphite 9 of the 15 precursors didn't decompose below 650 °C. Most of the processes that grew the metal burn the ligands of Ru, Rh or Ir, and none confirms the model's growth from a chloride, or of a silicide or an aluminide.", "Against the tabulated enthalpies of 26 whole reactions of 12 precursors (halides, carbonyls and RuO₄), for each molecule of precursor, the mean absolute error was 1.57 eV (47% of the mean size) in rev-vdW-DF2, 1.59 (47%) in r²SCAN+rVV10, 1.94 (57%) in optB88-vdW and 1.76 (52%) in RPBE. Every one was too far uphill in every method, so the methods' spread doesn't show this error. VASP repeated three of them in all but RPBE, and was a further 0.05 to 0.36 eV uphill (2% to 13% of the error). In rev-vdW-DF2, 93 differences between them of over 0.3 eV (5.1 on average) were 15% off, and 95% had the right sign. So rev-vdW-DF2 missed our pass mark (0.5 eV and 15%). For 3 that burn two precursors' ligands, the mean absolute error was 5.53 eV (8.9% of the mean size) in rev-vdW-DF2, 4.46 (7.1%) in r²SCAN+rVV10, 5.67 (9.1%) in optB88-vdW and 4.88 (7.8%) in RPBE. So rev-vdW-DF2 missed our pass mark (the same).", "Against 15 barriers of small molecules on Ru, Rh, Ir and NiAl, derived from measurements (three are those of functionals that match molecular beams, one of them RPBE), the mean absolute error was 0.41 eV (46% of the mean size) in rev-vdW-DF2, 0.50 (55%) in r²SCAN+rVV10, 0.35 (39%) in optB88-vdW and 0.16 (18%) in RPBE. On average rev-vdW-DF2 put the 7 from the gas 0.56 eV (77%) too low, the 5 splittings on the surface 0.29 eV (31%) too low and the 3 recombinations 0.28 eV (22%) too high. In rev-vdW-DF2, 29 differences between them of over 0.2 eV (0.87 on average) were 58% off, and 86% had the right sign. So rev-vdW-DF2 missed our pass mark (0.2 eV and 25%, with differences under 50% off and 85% right in sign). RPBE met it. Trends between faces are barely tested. No measured case had a halogen, a precursor or a large ligand, or was on Mo or a silicide.", "Against 9 binding energies of H, O and small molecules on Ru, Rh and Ir, derived from measurements, the mean absolute error was 0.33 eV (29% of the mean size) in rev-vdW-DF2, 0.49 (43%) in r²SCAN+rVV10, 0.33 (29%) in optB88-vdW and 0.29 (25%) in RPBE. In rev-vdW-DF2, all of them were too strong. RPBE's error is mostly that of NH₃ and two alkanes, which it binds too weakly or not at all. In rev-vdW-DF2, 7 differences between them of over 0.2 eV (0.61 on average) were 25% off, and 100% had the right sign. So rev-vdW-DF2 missed our pass mark (0.2 eV and 25%, with differences under 50% off and 85% right in sign). Trends between faces are barely tested. No measured case had a halogen, a precursor or a large ligand, or was on Mo or a compound."], "this_network": {"fragments": 74, "steps": {"with a saddle": 104, "with no saddle on their lowest proposed path": 2, "with an estimated top": 5, "dropped, since a fragment of theirs falls apart by itself": 4, "left out for want of a value": 1}, "layers": 16, "left_out": ["RhHF5* + H* → RhF5* + H2*"]}, "how_steps_are_given": "Each functional's list is the reaction energy and the barrier (electronic, in eV), and log10 of the rate constant per second at 200, 300 and 400 °C. All are for the bare face, and count from reactants that lie apart, so crowding changes them. A rate is the constant times each reactant's coverage, and a landing's is for one site at its dose's pressure. The bonds and the prefactor are rev-vdW-DF2's, and the prefactor goes with the electronic barrier at 300 °C. The lists of fastest steps rank only scissions, chosen transfers and desorption, and not additions or most other reverse steps, which may be faster.", "cycle": {"simulation": "rev-vdW-DF2's at 375 °C", "outcome": "the cycles deposit an excess of the co-reactant's metal, off the film's composition, with solid C favoured; a dose converts or removes nearly all of the main solid within reach, so the amounts may depend on that assumed depth; the co-reactant by itself, from the clean face, goes on depositing its own metal", "its last cycle's balance for each Rh atom, to two figures, without traces but with side reactions, which an endless supply of gas can make huge": "3.9e+06 AlH3(N(CH3)3)(g) + 12 RhF6(g) → 0.028 Rh4Al13(s) + 0.014 Rh2Al5(s) + 0.43 Rh2Al9(s) + 3.9e+06 Al(s) + 9.5 RhF5(g) + 2 RhF4(g) + 4.5 AlHF2(g) + 9.9 AlF(g) + 3.9e+06 N(CH3)3(g) + 0.57 CH3NCH2(g) + 0.42 C2H4(g) + 5.6 HCN(g) + 5.9e+06 H2(g) + 11 CH4(g) + 0.55 HF(g)", "doubt": "For its gases to leave at 375 °C, the model's crowding has to weaken their binding: RhF5's by at least 4.9 eV and RhF4's by at least 4.0 eV. On a real face they may stay, or react in another way.", "route": "One closed route along that cycle's net flows, for one unit of Rh2Al9. Others run beside it, so its net reaction needn't be the balance.", "net": {"reaction": "21 AlH3(N(CH3)3)(g) + 2 RhF6(g) → Rh2Al9(s) + 12 AlF(g) + 21 N(CH3)3(g) + 63/2 H2(g)", "electronic energy, and free energy at 200, 300 and 400 °C with each gas at 1 bar, in eV": {"rev-vdW-DF2": [-19.04, -46.24, -51.52, -56.81], "r²SCAN+rVV10": [-14.05, -41.25, -46.52, -51.82], "optB88-vdW": [-16.74, -43.94, -49.22, -54.51], "RPBE": [-23.74, -50.95, -56.22, -61.52]}, "agreement": "The functionals agree on the sign at 300 °C, where they differ by up to 9.70 eV, or 19% of its mean size.", "by_other_methods": {"about": "Enthalpy at 298 K, partly from measurement. The gases and the solid's free atoms are in each method, in Gaussians, with rev-vdW-DF2's vibrations. The atoms condense by their elements' measured enthalpies of sublimation (CRC Handbook, 2000), and a compound forms from its elements in rev-vdW-DF2. It has no spin–orbit coupling, whose lowering of a heavy atom would put deposition further downhill. No rate or simulation uses it. Against the tabulated enthalpies of 12 reductions of gaseous halides and oxides by H₂, the mean absolute error was 0.46 eV (20% of the mean size) in ωB97M-V, 0.55 (23%) in ωB97M(2) and 0.35 (15%) in CCSD(T). So ωB97M-V missed our pass mark (0.5 eV and 15%). On the 26 reactions by which the slabs' methods were checked, the mean absolute error was 0.72 eV (21% of the mean size) in ωB97M-V, 0.85 (25%) in ωB97M(2) and 0.32 (9.4%) in CCSD(T). On the 3 that burn ligands, the mean absolute error was 1.68 eV (2.7% of the mean size) in ωB97M-V, 1.68 (2.7%) in ωB97M(2) and 0.32 (2.1%) in CCSD(T) (on the 1 that gave a value). No scored case had Rh or Ir.", "enthalpy_at_25_°C_eV": {"CCSD(T)": -23.38, "ωB97M-V": -23.24, "ωB97M(2)": -21.15}}}, "doses": [{"dose": "RhF6", "sum": "2 RhF6(g) + 14 Al* → 2 RhAl(s) + 12 AlF(g)", "steps": [{"step": "RhF6(g) → RhF6*", "times": "2", "rev-vdW-DF2": [-5.4, 0.0, 3.7, 3.7, 3.7], "r²SCAN+rVV10": [-6.0, 0.0, 3.7, 3.7, 3.7], "optB88-vdW": [-5.74, 0.0, 3.7, 3.7, 3.7], "RPBE": [-4.34, 0.0, 3.7, 3.7, 3.7]}, {"step": "RhF6* → RhF5* + F*", "times": "2", "note": "Its lowest proposed path had no saddle. Any further barrier is the height of a pose on that path over the lowest one.", "rev-vdW-DF2": [-3.31, 0.0, 13.0, 13.1, 13.1], "r²SCAN+rVV10": [-3.48, 0.0, 13.0, 13.1, 13.1], "optB88-vdW": [-3.47, 0.0, 13.0, 13.1, 13.1], "RPBE": [-3.27, 0.0, 13.0, 13.1, 13.1], "log10_prefactor": 13.1}, {"step": "RhF5* → RhF4* + F*", "times": "2", "rev-vdW-DF2": [-1.76, 0.02, 12.4, 12.4, 12.5], "r²SCAN+rVV10": [-1.57, 0.08, 11.7, 11.8, 12.0], "optB88-vdW": [-1.79, 0.02, 12.3, 12.4, 12.4], "RPBE": [-1.5, 0.04, 12.2, 12.2, 12.3], "bonds_at_the_saddle": "Rh–F 2.70 Å", "log10_prefactor": 12.6}, {"step": "RhF4* → RhF3* + F*", "times": "2", "note": "In DFT further bonds parted beyond its top.", "rev-vdW-DF2": [9.1, 10.2, 10.9], "r²SCAN+rVV10": [0.67, 0.67, 7.4, 8.7, 9.7], "optB88-vdW": [0.63, 0.63, 7.8, 9.0, 9.9], "RPBE": [0.25, 0.25, 11.9, 12.3, 12.6], "bonds_at_the_saddle": "Rh–F 3.02 Å", "log10_prefactor": 14.6}, {"step": "RhF3* → RhF2* + F*", "times": "2", "rev-vdW-DF2": [-0.9, 7.5, 8.4, 9.1], "r²SCAN+rVV10": [-0.85, 0.3, 9.7, 10.2, 10.6], "optB88-vdW": [-0.99, 0.45, 8.2, 9.0, 9.5], "RPBE": [-0.88, 0.59, 6.6, 7.7, 8.5], "bonds_at_the_saddle": "Rh–F 2.15 Å", "log10_prefactor": 12.9}, {"step": "RhF2* → RhF* + F*", "times": "2", "note": "In DFT further bonds parted beyond its top.", "rev-vdW-DF2": [0.16, 0.46, 8.6, 9.5, 10.1], "r²SCAN+rVV10": [0.25, 0.61, 7.0, 8.2, 8.9], "optB88-vdW": [0.19, 0.39, 9.4, 10.1, 10.6], "RPBE": [-0.01, 0.42, 9.1, 9.9, 10.4], "bonds_at_the_saddle": "Rh–F 2.41 Å", "log10_prefactor": 13.5}, {"step": "RhF* → Rh* + F*", "times": "2", "rev-vdW-DF2": [-0.54, 0.41, 8.3, 9.0, 9.6], "r²SCAN+rVV10": [-0.56, 0.35, 8.9, 9.5, 10.0], "optB88-vdW": [-0.63, 0.38, 8.6, 9.3, 9.8], "RPBE": [-0.52, 0.5, 7.3, 8.2, 8.9], "bonds_at_the_saddle": "Rh–F 2.50 Å", "log10_prefactor": 12.6}, {"step": "Rh* → Rh(s)", "times": "2", "reaction_energy_eV": {"rev-vdW-DF2": -1.04, "r²SCAN+rVV10": -1.07, "optB88-vdW": -0.93, "RPBE": -0.76}}, {"step": "2/5 Rh(s) + Al* → 1/5 Rh2Al5(s)", "times": "5", "reaction_energy_eV": {"rev-vdW-DF2": -0.42, "r²SCAN+rVV10": -0.54, "optB88-vdW": -0.41, "RPBE": -0.66}}, {"step": "1/3 Rh2Al5(s) → 2/3 RhAl(s) + Al*", "times": "3", "reaction_energy_eV": {"rev-vdW-DF2": -0.32, "r²SCAN+rVV10": -0.27, "optB88-vdW": -0.33, "RPBE": -0.08}}, {"step": "Al* + F* → AlF*", "times": "12", "rev-vdW-DF2": [-1.41, 0.15, 10.7, 11.0, 11.2], "r²SCAN+rVV10": [-1.53, 0.31, 9.0, 9.6, 10.0], "optB88-vdW": [-1.36, 0.13, 10.9, 11.1, 11.3], "RPBE": [-1.56, 0.17, 10.5, 10.8, 11.0], "bonds_at_the_saddle": "Al–F 2.39 Å", "log10_prefactor": 12.3}, {"step": "AlF* → AlF(g)", "times": "12", "rev-vdW-DF2": [2.89, 2.89, -14.2, -9.1, -5.4], "r²SCAN+rVV10": [3.43, 3.43, -19.9, -13.8, -9.4], "optB88-vdW": [2.82, 2.82, -13.4, -8.4, -4.9], "RPBE": [2.6, 2.6, -11.1, -6.5, -3.2], "log10_prefactor": 16.4}]}, {"dose": "AlH3(N(CH3)3)", "sum": "2 RhAl(s) + 21 AlH3(N(CH3)3)(g) → Rh2Al9(s) + 14 Al* + 21 N(CH3)3(g) + 63/2 H2(g)", "steps": [{"step": "AlH3(N(CH3)3)(g) → AlH3(N(CH3)3)*", "times": "21", "rev-vdW-DF2": [-3.18, 0.0, 4.9, 4.9, 4.9], "r²SCAN+rVV10": [-3.62, 0.0, 4.9, 4.9, 4.9], "optB88-vdW": [-3.03, 0.0, 4.9, 4.9, 4.9], "RPBE": [-2.24, 0.0, 4.9, 4.9, 4.9]}, {"step": "AlH3(N(CH3)3)* → AlH2(N(CH3)3)* + H*", "times": "21", "rev-vdW-DF2": [-0.02, 0.06, 12.9, 13.0, 13.0], "r²SCAN+rVV10": [-0.01, 0.07, 12.9, 12.9, 13.0], "optB88-vdW": [0.0, 0.08, 12.7, 12.8, 12.9], "RPBE": [-0.02, 0.07, 12.9, 13.0, 13.0], "bonds_at_the_saddle": "Al–H 2.53 Å", "log10_prefactor": 13.5}, {"step": "AlH2(N(CH3)3)* → AlH2* + N(CH3)3*", "times": "21", "rev-vdW-DF2": [0.22, 0.81, 5.7, 7.1, 8.1], "r²SCAN+rVV10": [0.26, 0.9, 4.7, 6.3, 7.4], "optB88-vdW": [0.2, 0.79, 5.9, 7.2, 8.2], "RPBE": [0.39, 0.67, 7.1, 8.3, 9.1], "bonds_at_the_saddle": "Al–N 3.70 Å", "log10_prefactor": 14.2}, {"step": "N(CH3)3* → N(CH3)3(g)", "times": "21", "rev-vdW-DF2": [1.03, 1.03, 6.7, 8.4, 9.5], "r²SCAN+rVV10": [1.13, 1.13, 5.6, 7.5, 8.8], "optB88-vdW": [1.12, 1.12, 5.7, 7.6, 8.8], "RPBE": [0.12, 0.12, 13.0, 13.1, 13.1], "log10_prefactor": 17.4}, {"step": "AlH2* → AlH* + H*", "times": "21", "rev-vdW-DF2": [-0.07, 0.04, 13.0, 13.1, 13.1], "r²SCAN+rVV10": [-0.04, 0.05, 13.0, 13.0, 13.1], "optB88-vdW": [-0.05, 0.05, 13.0, 13.0, 13.1], "RPBE": [-0.04, 0.05, 13.0, 13.0, 13.1], "bonds_at_the_saddle": "Al–H 2.56 Å", "log10_prefactor": 13.4}, {"step": "AlH* → Al* + H*", "times": "21", "rev-vdW-DF2": [-0.04, 0.34, 9.8, 10.4, 10.8], "r²SCAN+rVV10": [-0.04, 0.37, 9.5, 10.2, 10.6], "optB88-vdW": [0.04, 0.42, 8.9, 9.7, 10.2], "RPBE": [0.12, 0.48, 8.3, 9.2, 9.8], "bonds_at_the_saddle": "Al–H 2.19 Å", "log10_prefactor": 13.4}, {"step": "2/7 RhAl(s) + Al* → 1/7 Rh2Al9(s)", "times": "7", "reaction_energy_eV": {"rev-vdW-DF2": 0.42, "r²SCAN+rVV10": 0.42, "optB88-vdW": 0.44, "RPBE": 0.2}}, {"step": "2 H* → H2*", "times": "63/2", "rev-vdW-DF2": [0.47, 0.48, 7.8, 8.9, 9.7], "r²SCAN+rVV10": [0.49, 0.49, 7.6, 8.8, 9.6], "optB88-vdW": [0.45, 0.48, 8.0, 9.1, 9.9], "RPBE": [0.43, 0.45, 8.3, 9.3, 10.0], "bonds_at_the_saddle": "H–H 1.18 Å", "log10_prefactor": 13.2}, {"step": "H2* → H2(g)", "times": "63/2", "rev-vdW-DF2": [0.52, 0.52, 9.4, 10.3, 10.9], "r²SCAN+rVV10": [0.71, 0.71, 7.3, 8.5, 9.4], "optB88-vdW": [0.41, 0.41, 10.5, 11.2, 11.6], "RPBE": [0.3, 0.3, 11.7, 12.1, 12.5], "log10_prefactor": 14.8}]}]}, "competing_reactions": {"fastest_steps_of_each_reactant_and_ligand": {"RhF6*": [{"step": "RhF6* → RhF5* + F*", "values": "as above"}, {"step": "RhF6* + H* → RhF5* + HF*", "note": "Its top isn't a converged saddle, but is held where a learned potential's was.", "rev-vdW-DF2": [-2.22, 0.0, 13.0, 13.1, 13.1], "r²SCAN+rVV10": [-2.26, 0.0, 13.0, 13.1, 13.1], "optB88-vdW": [-2.33, 0.0, 13.0, 13.1, 13.1], "RPBE": [-2.39, 0.0, 13.0, 13.1, 13.1], "log10_prefactor": 13.1}, {"step": "RhF6* → RhF6(g)", "rev-vdW-DF2": [5.4, 5.4, -41.4, -31.5, -24.6], "r²SCAN+rVV10": [6.0, 6.0, -47.8, -36.8, -29.1], "optB88-vdW": [5.74, 5.74, -45.1, -34.6, -27.2], "RPBE": [4.34, 4.34, -30.2, -22.3, -16.7], "log10_prefactor": 15.9}], "AlH3(N(CH3)3)*": [{"step": "AlH3(N(CH3)3)* → AlH2(N(CH3)3)* + H*", "values": "as above"}, {"step": "AlH3(N(CH3)3)* → AlH3* + N(CH3)3*", "rev-vdW-DF2": [0.31, 0.9, 5.1, 6.7, 7.8], "r²SCAN+rVV10": [0.36, 0.99, 4.2, 5.9, 7.1], "optB88-vdW": [0.31, 0.89, 5.2, 6.8, 7.9], "RPBE": [0.46, 0.81, 6.0, 7.4, 8.4], "bonds_at_the_saddle": "Al–N 3.93 Å", "log10_prefactor": 14.6}, {"step": "AlH3(N(CH3)3)* → AlH3(N(CH3)3)(g)", "rev-vdW-DF2": [3.18, 3.18, -16.0, -10.3, -6.3], "r²SCAN+rVV10": [3.62, 3.62, -20.8, -14.2, -9.6], "optB88-vdW": [3.03, 3.03, -14.4, -9.0, -5.2], "RPBE": [2.24, 2.24, -6.0, -2.0, 0.8], "log10_prefactor": 17.7}], "N(CH3)3*": [{"step": "N(CH3)3* → N(CH3)3(g)", "values": "as above"}, {"step": "N(CH3)3* → CH3N(CH2)CH3* + H*", "rev-vdW-DF2": [-0.01, 0.79, 5.5, 6.7, 7.6], "r²SCAN+rVV10": [-0.11, 0.76, 5.9, 7.1, 7.9], "optB88-vdW": [0.11, 0.93, 4.0, 5.5, 6.5], "RPBE": [0.23, 0.99, 3.4, 5.0, 6.1], "bonds_at_the_saddle": "C–H 1.53 Å", "log10_prefactor": 13.7}]}, "the_precursor_alone": {"about": "One dose and purge of the precursor on the clean face at 400 °C, in rev-vdW-DF2's simulation.", "gases_given_off_less_taken_up_per_nm2": {"RhF6(g)": -17, "RhF5(g)": 12, "RhF4(g)": 3.1, "AlF(g)": 0.78, "AlF3(g)": 0.56}, "left_on_each_nm2": {"F*": 15, "AlF3*": 4.8, "Rh*": 0.52}, "doubt": "For its gases to leave at 400 °C, the model's crowding has to weaken their binding: RhF5's by at least 4.8 eV and RhF4's by at least 3.9 eV. On a real face they may stay, or react in another way.", "one_of_its_routes": "RhF6(g) → RhF5(g) + F*", "steps": [{"step": "RhF6(g) → RhF6*", "values": "as above"}, {"step": "RhF6* → RhF5* + F*", "values": "as above"}, {"step": "RhF5* → RhF5(g)", "rev-vdW-DF2": [7.18, 7.18, -59.2, -46.0, -36.8], "r²SCAN+rVV10": [7.86, 7.86, -66.5, -52.0, -41.9], "optB88-vdW": [7.57, 7.57, -63.4, -49.5, -39.7], "RPBE": [6.04, 6.04, -47.0, -36.0, -28.2], "log10_prefactor": 17.1}]}, "by_thermodynamics": {"about": "Each reactant's most favourable overall reaction by itself or with the film, whatever its rate, among the calculated solids and this network's gases, by rev-vdW-DF2's free energy at 300 °C.", "RhF6": {"reaction": "2 RhAl(s) + RhF6(g) → 2 AlF3(s) + 3 Rh(s)", "electronic energy, and free energy at 200, 300 and 400 °C with each gas at 1 bar, in eV": {"rev-vdW-DF2": [-16.15, -14.95, -14.73, -14.5], "r²SCAN+rVV10": [-17.1, -15.91, -15.68, -15.45], "optB88-vdW": [-16.87, -15.68, -15.45, -15.22], "RPBE": [-13.9, -12.7, -12.48, -12.25]}, "agreement": "The functionals agree on the sign at 300 °C, where they differ by up to 3.20 eV, or 22% of its mean size."}, "AlH3(N(CH3)3)": {"reaction": "AlH3(N(CH3)3)(g) → AlN(s) + 3 CH4(g)", "electronic energy, and free energy at 200, 300 and 400 °C with each gas at 1 bar, in eV": {"rev-vdW-DF2": [-4.87, -5.97, -6.21, -6.44], "r²SCAN+rVV10": [-5.29, -6.39, -6.63, -6.86], "optB88-vdW": [-4.94, -6.04, -6.27, -6.5], "RPBE": [-4.98, -6.09, -6.32, -6.55]}, "agreement": "The functionals agree on the sign at 300 °C, where they differ by up to 0.42 eV, or 7% of its mean size."}}, "decomposition_in_the_gas": {"method": "Single points in Gaussian bases in our DFT code, on PBE0-D3(BJ) structures, for the single steps that a search with the learned potential OrbMol-v2 found likeliest. Saddles have transition-state theory's rates, and bonds that break without one a ceiling, from rejoining at every collision. The rates are for 10 Pa of the vapour in 100 Pa of N2, and are forward ones alone, so less is lost where the products rejoin. Surfaces, chains and routes of several steps aren't counted, and can be far faster. Against 5 measured rates of silanes' and aluminium alkyls' eliminations at high pressure, the rates were off by a mean factor of 18.1 in ωB97M-V, 19.8 in PBE0-D3(BJ) and 86.0 in r²SCAN-D4. As free-energy barriers, in ωB97M-V, 8 differences between them of over 0.2 eV (0.68 on average) were 29% off, and 100% had the right sign. So ωB97M-V missed our pass mark (tenfold, with differences under 50% off and 85% right in sign). No transition metal's rate was checked, nor the slowing at low pressure. These rates aren't in the simulation.", "RhF6": {"fastest_at_400_°C": "RhF6 → RhF5 + F", "doubts": ["The total lacks RhF6 → RhF4 + F2, which has no rate but may be faster."], "log10 of a ceiling on the calculated channels' forward rate per second at 200, 300 and 400 °C": {"ωB97M-V": [-1.2, 1.2, 2.8], "PBE0-D3(BJ)": [-3.8, -0.8, 1.2], "r²SCAN-D4": [-11.2, -6.3, -3.1], "ωB97M(2)": [-4.0, -0.9, 1.1], "CCSD(T)": [-1.9, 0.7, 2.3]}}, "AlH3(N(CH3)3)": {"fastest_at_400_°C": "AlH3(N(CH3)3) → AlH3 + N(CH3)3", "log10 of a ceiling on the calculated channels' forward rate per second at 200, 300 and 400 °C": {"ωB97M-V": [2.3, 4.2, 5.3], "PBE0-D3(BJ)": [2.3, 4.2, 5.3], "r²SCAN-D4": [2.0, 4.1, 5.2], "ωB97M(2)": [2.2, 4.2, 5.3], "CCSD(T)": [2.1, 4.1, 5.3]}}}}, "simulated_growth": {"about": "Simulated every 25 °C. Growth is the metal's atoms a nm² in the last cycle, and counts from 0.15. It's unlimited, as in chemical vapour deposition, if it's over 30 or if a dose of the precursor by itself still deposits over a quarter as much after 200 to 1,900 s of it, on the shared steps, which lack any traps or routes that this cycle's add. That deposit may then still be changing, by tenfold or more. What one reactant deposits otherwise is named at about that share, and etching is a net loss of the metal. Such rates assume an endless supply of gas. Self-limited growth needn't be saturated, since the cycle may clear the residues that stop a reactant by itself. A window is where growth is self-limited, the metal's share of the deposit is within 9 at.% of the film's, the precursor doesn't go on depositing with its residues, and no foreign solid is named. One is named only if it's favoured at the end of every dose (in unlimited growth, of the precursor's), among the elements and the incomplete set of compounds, nearly all binary, that were calculated. The face also has to hold over one atom a nm² of each of its foreign elements, even if only in whole ligands, so a solid may be favoured within a window too. Of several, the one that gains most for each of its atoms is named, though another may be more stable. Where the cycles swing, and no solid passes that test in all of them, one that passes it in over half of them is named. All four functionals put every checked deposition from a halide, a carbonyl or RuO4 too far uphill, by about half of its enthalpy's mean size, so a lack of growth, or etching, may be false even where they agree.", "doubt": "No calculated solid limits how fast AlHF2 can leave, so that volatility is assumed. AlF or AlF3 or RhF5 leaves as fast as its vapour pressure in the model allows at 275 and 375 to 500 °C in rev-vdW-DF2; 500 to 650 °C in r²SCAN+rVV10; 125, 250 and 400 to 550 °C in optB88-vdW; 150 to 225 °C in RPBE. That rate is an upper bound, and the pressure can be several powers of ten off, so any etching, onset or end of growth there is unsure. At 175 °C in RPBE the cycles don't settle, but swing, and their mean is given. Such swings need the model's uniform layer, and may not be real. In rev-vdW-DF2 at 375 to 400 °C a dose converts or removes nearly all of the main solid in the one layer within reach, so with a deeper reach it might go on. Near or below the simulated amounts of AlF* and F*, DFT's layers rebuild the face or react, so their saturation is unsure, and a real face may go on reacting.", "rev-vdW-DF2": {"outcomes": {"50 to 75 °C": "no growth of RhAl, with solid AlF3 favoured; the co-reactant by itself, from the clean face, goes on depositing its own metal", "100 to 300 °C": "no growth of RhAl, with solid C favoured; the co-reactant by itself, from the clean face, goes on depositing its own metal", "325 to 350 °C": "no growth of RhAl, with solid AlF3 favoured; the co-reactant by itself, from the clean face, goes on depositing its own metal", "375 to 650 °C": "the cycles deposit an excess of the co-reactant's metal, off the film's composition, with solid C favoured; a dose converts or removes nearly all of the main solid within reach, so the amounts may depend on that assumed depth; the co-reactant by itself, from the clean face, goes on depositing its own metal"}, "°C": [100, 150, 200, 250, 300, 350, 400], "Rh in a cycle": [0, 0, 0, 0, 0, 0, 2.8], "Al in a cycle": [0, 0, 0, -0.032, 0, 0, 11000000], "Rh from the precursor alone": [0, 0, 0, 0, 0, 0, 0], "atoms from AlH3(N(CH3)3) alone, in one dose after a long exposure of the clean face": [24, 970, 18000, 190000, 1400000, 7000000, 11000000], "still_changing_in_the_last_cycle": "50 and 275 °C", "where_the_film_loses_almost_only_Al,_which_can't_last": "250 and 325 °C", "at_350_°C_where_the_cycles_give_no_growth": {"left_on_each_nm2": {"F*": 16, "AlF3*": 4.8, "Rh*": 0.38}}}, "r²SCAN+rVV10": {"outcomes": {"50 to 100 °C": "no growth of RhAl, with solid AlF3 favoured", "125 to 175 °C": "no growth of RhAl, with solid AlF3 favoured; the co-reactant by itself, from the clean face, goes on depositing its own metal", "200 to 400 °C": "no growth of RhAl, with solid C favoured; the co-reactant by itself, from the clean face, goes on depositing its own metal", "425 to 475 °C": "no growth of RhAl, with solid AlF3 favoured; the co-reactant by itself, from the clean face, goes on depositing its own metal", "500 to 650 °C": "the cycles deposit an excess of the co-reactant's metal, off the film's composition, with solid C favoured; a dose converts or removes nearly all of the main solid within reach, so the amounts may depend on that assumed depth; the co-reactant by itself, from the clean face, goes on depositing its own metal"}, "°C": [100, 150, 200, 250, 300, 350, 400], "Rh in a cycle": [0, 0, 0, 0, 0, 0, 0], "Al in a cycle": [0, 0, 0, 0, 0, 0, -0.011], "Rh from the precursor alone": [0, 0, 0, 0, 0, 0, 0], "atoms from AlH3(N(CH3)3) alone, in one dose after a long exposure of the clean face": [0, 1.8, 53, 970, 11000, 82000, 470000], "still_changing_in_the_last_cycle": "125 °C", "where_the_film_loses_almost_only_Al,_which_can't_last": "400 and 450 to 475 °C", "earlier_cycles_that_did_grow_where_the_last_doesn't,_if_ten_or_more": {"150 °C": 10}, "where_the_layer_swings_from_cycle_to_cycle_so_that_the_last_ones'_mean_is_given": "500 °C", "at_400_°C_where_the_cycles_give_no_growth": {"left_on_each_nm2": {"F*": 15, "Al*": 12, "AlF*": 6.5, "AlF3*": 2.7}}}, "optB88-vdW": {"outcomes": {"50 to 75 °C": "no growth of RhAl, with solid AlF3 favoured; the co-reactant by itself, from the clean face, goes on depositing its own metal", "100 to 275 °C": "no growth of RhAl, with solid C favoured; the co-reactant by itself, from the clean face, goes on depositing its own metal", "300 to 400 °C": "no growth of RhAl, with solid AlF3 favoured; the co-reactant by itself, from the clean face, goes on depositing its own metal", "425 to 650 °C": "the cycles deposit an excess of the co-reactant's metal, off the film's composition, with solid C favoured; a dose converts or removes nearly all of the main solid within reach, so the amounts may depend on that assumed depth; the co-reactant by itself, from the clean face, goes on depositing its own metal"}, "°C": [100, 150, 200, 250, 300, 350, 400], "Rh in a cycle": [0, 0, 0, 0, 0, 0, 0], "Al in a cycle": [0, 0, 0, -0.014, 0, -0.036, 0], "Rh from the precursor alone": [0, 0, 0, 0, 0, 0, 0], "atoms from AlH3(N(CH3)3) alone, in one dose after a long exposure of the clean face": [120, 4000, 65000, 610000, 3900000, 11000000, 11000000], "still_changing_in_the_last_cycle": "250 °C", "where_the_film_loses_almost_only_Al,_which_can't_last": "225 and 325 to 350 °C", "where_the_layer_swings_from_cycle_to_cycle_so_that_the_last_ones'_mean_is_given": "425 °C", "at_400_°C_where_the_cycles_give_no_growth": {"left_on_each_nm2": {"F*": 16, "AlF3*": 4.8, "Rh*": 0.67}}}, "RPBE": {"outcomes": {"50 to 150 °C": "no growth of RhAl, with solid AlF3 favoured; the co-reactant by itself, from the clean face, goes on depositing its own metal", "175 °C": "the cycles deposit an excess of the co-reactant's metal, off the film's composition, with solid AlF3 favoured; a dose converts or removes nearly all of the main solid within reach, so the amounts may depend on that assumed depth; the co-reactant by itself, from the clean face, goes on depositing its own metal", "200 to 400 °C": "the cycles deposit an excess of the co-reactant's metal, off the film's composition; a dose converts or removes nearly all of the main solid within reach, so the amounts may depend on that assumed depth; the co-reactant by itself, from the clean face, goes on depositing its own metal", "425 to 475 °C": "the cycles deposit an excess of the co-reactant's metal, off the film's composition, with solid C favoured; a dose converts or removes nearly all of the main solid within reach, so the amounts may depend on that assumed depth; the co-reactant by itself, from the clean face, goes on depositing its own metal", "500 to 650 °C": "the cycles deposit an excess of the co-reactant's metal, off the film's composition; a dose converts or removes nearly all of the main solid within reach, so the amounts may depend on that assumed depth; the co-reactant by itself, from the clean face, goes on depositing its own metal"}, "°C": [100, 150, 200, 250, 300, 350, 400], "Rh in a cycle": [0, 0, 9.6, 11, 12, 12, 12], "Al in a cycle": [0, 0, 19000, 200000, 1400000, 7100000, 11000000], "Rh from the precursor alone": [0, 0, 0, 0, 0, 0, 0], "atoms from AlH3(N(CH3)3) alone, in one dose after a long exposure of the clean face": [26, 1000, 19000, 200000, 1400000, 7100000, 11000000], "where_the_film_loses_almost_only_Al,_which_can't_last": "125 °C", "where_the_layer_swings_from_cycle_to_cycle_so_that_the_last_ones'_mean_is_given": "175 °C", "at_150_°C_where_the_cycles_give_no_growth": {"left_on_each_nm2": {"F*": 14, "AlF3*": 4.8}}}, "rev-vdW-DF2, if every adsorbate crowds every other": {"50 to 500 °C": "no growth of RhAl, with solid AlF3 favoured; the co-reactant by itself, from the clean face, goes on depositing its own metal", "525 °C": "no growth of RhAl, with solid RhF3 favoured; the co-reactant by itself, from the clean face, goes on depositing its own metal", "550 to 650 °C": "no growth of RhAl; the co-reactant by itself, from the clean face, goes on depositing its own metal"}, "rev-vdW-DF2, if a metal atom can join or leave the film with one halogen, as at a kink": {"50 to 75 °C": "no growth of RhAl, with solid AlF3 favoured; the co-reactant by itself, from the clean face, goes on depositing its own metal", "100 to 300 °C": "no growth of RhAl, with solid C favoured; the co-reactant by itself, from the clean face, goes on depositing its own metal", "325 to 350 °C": "no growth of RhAl, with solid AlF3 favoured; the co-reactant by itself, from the clean face, goes on depositing its own metal", "375 to 650 °C": "the cycles deposit an excess of the co-reactant's metal, off the film's composition, with solid C favoured; a dose converts or removes nearly all of the main solid within reach, so the amounts may depend on that assumed depth; the co-reactant by itself, from the clean face, goes on depositing its own metal"}}, "one_simulated_cycle": {"about": "Cycle 6 of rev-vdW-DF2's simulation at 375 °C, on each nm². Only the largest amounts are given.", "doses": [{"dose": "RhF6", "gases_given_off_less_taken_up": {"RhF6(g)": -35, "AlF(g)": 27, "RhF5(g)": 26, "RhF4(g)": 5.6, "CH3NCH2(g)": 1.3, "H2(g)": 1.2, "AlHF2(g)": 0.89}, "left_after_its_purge": {"F*": 12, "AlF3*": 4.8, "C2*": 1.2, "CH3N(C)CH3*": 0.19}, "change_in_solids": {"Al(s)": -15, "RhAl(s)": 2.7}}, {"dose": "AlH3(N(CH3)3)", "gases_given_off_less_taken_up": {"H2(g)": 16000000, "AlH3(N(CH3)3)(g)": -11000000, "N(CH3)3(g)": 11000000, "CH4(g)": 30, "HCN(g)": 16, "AlHF2(g)": 12, "C2H4(g)": 1.2}, "left_after_its_purge": {"Al*": 16, "AlH*": 2.5, "AlF*": 1.8, "CH3N(C)CH3*": 1.5, "C2*": 0.53, "CN*": 0.084}, "change_in_solids": {"Al(s)": 11000000, "RhAl(s)": -2.7, "Rh2Al9(s)": 1.2, "Rh4Al13(s)": 0.078, "Rh2Al5(s)": 0.038}}]}, "simulated_window_up_to_400_°C": {"rev-vdW-DF2": "none", "r²SCAN+rVV10": "none", "optB88-vdW": "none", "RPBE": "none", "agreement": "No functional has one.", "rev-vdW-DF2, if every adsorbate crowds every other": "none", "rev-vdW-DF2, if the steps whose tops weren't found have no barrier": "none", "rev-vdW-DF2, if a metal atom can join or leave the film with one halogen, as at a kink": "none"}}